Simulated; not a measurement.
{"formula": "Sr3ScRu2O9", "space_group": "P-3m1", "property": "band gap", "method": {"name": "HSE06, without phonons or spin–orbit coupling", "program": "dft", "known_error": "In our tests HSE06 left no gap in two magnets that are measured to have one of about 1 eV or more."}, "notes": ["The calculation keeps the crystal's symmetry, so it could miss a gap that needs orbitals or charges to order, or atoms to pair.", "Spin–orbit coupling, which is left out, can open a gap in a partly filled 4d or 5d shell.", "The remaining notes are on the crystal's structure and ground state.", "Without a U, r²SCAN can turn an insulating oxide or halide with moments into a metal.", "r²SCAN can give a metal moments that are too large, or that the real one lacks, and can choose the wrong order."], "caution": "The crystal's structure or ground state is in some doubt; see the notes after the results.", "values": {"band_gap_eV": 0.0}, "structure": {"cell": {"a": 5.617, "c": 6.888}, "sites": [["Sr", "1a", 0, 0, 0], ["Sr", "2d", "1/3", "2/3", 0.3324], ["Sc", "1b", 0, 0, 0.5], ["Ru", "2d", "1/3", "2/3", 0.834], ["O", "3e", 0.5, 0, 0], ["O", "6i", 0.1714, 0.8286, 0.6735]], "relaxed_in": "r²SCAN", "starting_structure": "a calculated one from the Alexandria database"}, "ground_state": {"method": "r²SCAN", "program": "dft", "energy_above_hull_meV_per_atom": 9, "band_gap_eV": 0.0, "magnetic_order": "antiferromagnetic"}, "notes_on_the_results": {"notes": ["The remaining notes are on the crystal's structure and ground state.", "The crystal lies 9 meV per atom above another structure of this formula, one built by analogy with a form of Sr₃CaRu₂O₉, in space group P2_1/c.", "The Ru ions lie on a symmetry axis and, by a rough count from the net moment, may have their d level partly filled, and no run started from a Jahn–Teller distortion that alternates from ion to ion. So r²SCAN could have missed a gap that needs such a distortion, or an order of the orbitals or charges.", "The ground state leaves out spin–orbit coupling, which is strong on Ru, and can change or remove the moments, and with them the order and any gap."]}, "run_times": {"this_property": ["HSE06 single point with band energies, 2 runs (30 atoms, 50 k-points, bands at 5 k-points, spin-polarised): 2.1 min each on 32 vCPUs (AMD EPYC).", "PBEsol+U single point, 6 runs (30 atoms, 9 k-points, spin-polarised): 12 to 20 s each on 4 vCPUs (AMD EPYC), summing to 1.7 min.", "PBEsol+U search for the lowest filling of the orbitals (30 atoms, 9 k-points, spin-polarised, light settings): 20 s on 4 vCPUs (AMD EPYC).", "Together these used 2.4 vCPU-hours."]}}